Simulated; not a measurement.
{"title": "A matched pair for the selective deposition of Ru: Ru(EtCp)₂, with Hthd as the inhibitor, on Ru(0001) and on SiO₂", "precursor": "Ru(EtCp)₂ [bis(ethylcyclopentadienyl)ruthenium]", "inhibitor": "Hthd [2,2,6,6-tetramethyl-3,5-heptanedione (enol)]", "co-reactant": "H₂ [hydrogen]", "series": ["Selective deposition: Ru(EtCp)₂ [bis(ethylcyclopentadienyl)ruthenium], after each inhibitor, on two surfaces. The first is bare Ru(0001), and the second is amorphous SiO₂ with 4.1 OH per nm²"], "method": "Plane-wave PAW DFT, on periodic slabs. Learned potentials quenched any glass and proposed the poses and paths, and r²SCAN+rVV10 refined the lowest, so it gives the structures, bond lengths and charges. The other functionals' energies are single points on those structures, with hybrids only where the slab has a gap. A lower pose or path may exist, and only a few sorts of first reaction were searched. On a layer those were up to three sorts at what is left of the surface, and one attack on the inhibitor.", "known_errors": "Such calculations failed our test of whether they predict a measured selectivity. A kinetic rule, which we fixed beforehand, turned their energies into a call of growth on one surface, on the other, or with no selectivity. It was right for 22 of 50 published cases (44%), where always saying “no selectivity” is right for 25. Of the 25 selective cases it got 6 and had 3 backwards, and it called 9 of the other 25 selective. Where all the functionals agreed it was right for 19 of 38. On 24 further cases it got 11, as does that same guess. This tests the slabs, the energies and that rule together, and says nothing of any one energy's accuracy. The simpler comparisons of rates that are given here weren't tested themselves, and neither they nor the methods' agreement should be read as a forecast of whether or where a film grows. Each surface is one small, ideal patch, which is taken to stay as it is. A rate is that of the most reactive site that was found, however scarce, so a face with few such sites can seem as reactive as one with many. Steps, grain boundaries, dirt, later reactions, the precursor's decomposition in the gas and the growth of nuclei are left out, so a ratio of first steps' rates isn't a film's selectivity. This method's transition states missed our check against measurements: r²SCAN+rVV10 put 18 of 19, mostly of small molecules on silicon and metals, lower against the gas than experiments do, and was off by 0.38 eV on average (76% of their mean size, or 3.7 decades in a rate at 250 °C), and rev-vdW-DF2 by 0.30 eV (59%). A second check judged r²SCAN+rVV10's mean errors by pass marks that we fixed beforehand. Its measurements are mostly of small molecules, and its desorptions mostly of weakly bound ones, near 200 K. The 55 free-energy barriers to desorption from metals were 22% off, mostly too high, which passes, but is no better than guessing one value for all (rev-vdW-DF2 was 30% off, mostly too low, and misses). Without Au and Ag r²SCAN+rVV10's error is 32%, which would miss. The 31 on bare oxides and graphite were 18% off, which passes (rev-vdW-DF2 was 29% off, and misses). The 20 prefactors of desorption were 1.5 decades off, mostly too high, which only just passes, but is no better than guessing one value for all. The 16 free-energy barriers to a first reaction on metals were 26% off, mostly too low, which misses (rev-vdW-DF2 was 26% off, mostly too low, and misses). The 14 free-energy barriers to a layer's decomposition on metals were 51% off, mostly too high, which misses, and is no better than guessing one value for all (rev-vdW-DF2 was 50% off, and misses). The worst was four times too high, in a perfect layer that left its fragments no free site, and 3 more layers gave no value. The 10 chances that a precursor reacts at a collision were 4.2 decades off, too high in 8, which misses, and is no better than guessing one value for all (rev-vdW-DF2 was 4.0 decades off, too high in 8, and misses). About half of those references are our estimates from the dose that saturates a face, whereas the calculation is for its best site. The 12 chances that H₂ or CH₄ reacts at a collision with a metal were 1.6 decades off, too high in 12, which passes (rev-vdW-DF2 was 1.0 decades off, too high in 10, and passes). The 43 full layers' densities were 27% off, which misses. On metals the outcome was right for 42 of 43 molecules that react on heating, and 18 of 27 that leave whole, which misses. Another 5 of its slowest cases hadn't ended. No rate was checked for a precursor of Mo, Ru or Hf, on a native oxide, or for any precursor on a layer. The SiO₂ slab isn't in its lowest form. The values here count from the slab as it was prepared, unless they say otherwise.", "definitions": "Energies are electronic ones, in eV, with no zero-point term. A binding energy, a top and a reaction energy count from the surface and the molecule apart, and are negative where they lie lower. A reaction's top is its highest saddle, or what stands in for one, and its products may lie higher still. Its barrier is that top above the whole molecule's bound state, as it's given. No barrier was searched between that state and the gas or a path's start, so the desorption barrier is taken as the binding's size. A reaction's values are those of the site where its path was followed, and its product may lie lower at another. A table of the fastest reaction's rates takes each method's own fastest at each temperature. But on a layer each reaction's way in from the gas was followed too, and gives the top where it's the harder step. A layer's loss counts from the intact layer, with any co-reactant apart. It's that of one of the better-held molecules, so a weaker one may go sooner, and the last ones later. A method that has no value for it is given r²SCAN+rVV10's in the fates. Those and the uptakes are a freshly dosed layer's, before any co-reactant. A star marks what is bound to the surface, and ·H a molecule or ligand that has taken up a hydrogen.", "rates": {"about": "Rates are by transition-state theory, from each named method's energies on r²SCAN+rVV10's structures, with a value for each temperature. The spread is the range of the methods' logarithms. rev-vdW-DF2 and optB88-vdW are close kin, so their agreement shows little. Gases are ideal, with their translation, rigid rotation, symmetry number and spin. Calculated vibrations are r²SCAN+rVV10's harmonic ones, of the whole molecule and of the surface's light atoms that it engages. A small imaginary one counts as real, and any under 50 cm⁻¹ is raised to that. Estimated vibrations come from a rule of ours, which turns a gas's rigid motions into soft vibrations and is fitted to calculated ones, so their prefactors are only typical ones. On 919 calculated states, most of them outside that fit, it misses the free energy's thermal part by 12% on average (about 13-fold in a rate at 280 °C), and by far more with bulky ligands, so it's shifted to match a like calculated state where there is one. For a bulky precursor that is bonded or reacting on an insulator's layer, that shift instead comes from fits of ours to how tightly its structure is held, made on about 4,000 calculated states. With each face left out in turn, they miss those states' thermal part by 5% on average (about threefold in a rate at 250 °C). They're less sure in the most crowded states, and at a top that is no saddle. On a conductor's layer the same fits are used, and are less sure, since they were made on insulators. They're corrected there by half of their mean miss on the clean face, for that precursor or else for others. Every site is taken to cover 0.2 nm², to match the calculated one, to ignore its neighbours and to trap each molecule that strikes it while it's empty. Desorption follows from that by detailed balance. “At once” marks a constant over kT/h, about 10¹³ s⁻¹, where this theory fails and no spread is given. A reaction's rate is how fast an unreacted site is converted for good, if that were its only reaction. A product can fall back until its by-product leaves, or until a further step uses it up, which is assumed to take a second. Only the time that a site spends unreacted is counted, so a rate can exceed that step's. A layer's group that leaves as a molecule counts as lost only once it's in the gas. An H atom that splits off an arriving molecule on a metal is assumed not to return. The rate includes the wait for a molecule, so it can't exceed the collisions, and methods that all reach that limit may still differ on the barrier. Tunnelling, other conformers and a weakly bound molecule's free gliding are left out, so the spread isn't the whole error. These are single steps on an ideal face, and not rates of growth.", "celsius": [150, 250, 350], "pressures_Pa": {"precursor": 10, "inhibitor": 100, "co-reactant": 100}}, "surfaces": {"Ru(0001)": {"is": "bare Ru(0001)", "work_function_eV": {"r²SCAN+rVV10": 5.15}}, "SiO₂": {"is": "amorphous SiO₂ with 4.1 OH per nm²", "note": "This is one patch of 1.5 nm² of one glass, whose sites differ from each other and from other patches'. It has strained small rings, and hollows about 5 Å deep.", "slab's_band_edges_from_the_vacuum_eV": {"r²SCAN+rVV10": {"highest_filled": -8.15, "lowest_empty": -1.93}, "HSE06-D3(BJ)": {"highest_filled": -9.09, "lowest_empty": -1.75}}}}, "precursor_on_the_clean_surfaces": {"Ru(0001)": {"cell": "1.01 nm², 64 atoms before the gas, 3×3 k-points and 510 eV", "doubts": ["Some of these results are doubtful; see the notes after them."], "whole_molecule": {"held_by": "3 bonds between its Ru and the face's Ru and 5 bonds between its C and the face's Ru", "shortest_distances_Å": {"its Ru to the face's Ru": 2.56, "its C to the face's Ru": 2.14}, "its_most_stretched_bond": "Ru–C, by 114%", "bader_charge_of_the_bound_molecule_e": -0.38, "binding_energy_eV": {"r²SCAN+rVV10": -3.15, "rev-vdW-DF2": -2.7, "optB88-vdW": -2.62, "spread": "0.53 eV (17%)"}, "vibrations": "calculated", "desorption": {"log10_prefactor_per_second_at_250_C": 18.1, "log10_rate_constant_per_second": {"r²SCAN+rVV10": [-20.3, -13.0, -8.0], "rev-vdW-DF2": [-15.0, -8.6, -4.3], "optB88-vdW": [-14.0, -7.9, -3.7], "spread": [6.3, 5.1, 4.3]}}}, "fastest_reaction_by_r²SCAN+rVV10_at_250_C": {"equation": "Ru(EtCp)₂ → C₁₄H₁₇Ru* + H*, by C–H scission", "doubts": ["Its top is the highest structure on the lowest way through all that DFT's search calculated, and may be no true saddle.", "Some of these results are doubtful; see the notes after them."], "sort": "scission of one of its C–H bonds", "lengths_at_its_top_Å": {"C–H, parting": 1.44}, "bader_charge_of_the_gas's_atoms_at_its_end_e": -0.59, "barrier_eV": {"r²SCAN+rVV10": 0.21, "rev-vdW-DF2": 0.18, "optB88-vdW": 0.22, "spread": "0.04 eV (19%)"}, "reaction_energy_eV": {"r²SCAN+rVV10": -3.94, "rev-vdW-DF2": -3.44, "optB88-vdW": -3.31, "spread": "0.63 eV (16%)"}, "vibrations": "calculated", "log10_prefactor_per_second_at_250_C": 13.0, "notes_on_the_results": {"doubts": ["An approximate top stands in for its transition state, so its rate is rough.", "On its path the molecule comes near its periodic image, so the values include that contact."]}}, "log10_rate_of_the_fastest_reaction_per_site_per_second": {"r²SCAN+rVV10": [4.2, 4.1, 4.1], "rev-vdW-DF2": [4.2, 4.1, 4.1], "optB88-vdW": [4.2, 4.1, 4.1], "spread": [0.0, 0.0, 0.0]}, "other_reactions": [{"equation": "Ru(EtCp)₂ → Ru(EtCp)* + EtCp*", "no_result": "DFT followed it, but its top, its product or its rate was unsound, so its values are left out. As calculated it wasn't clearly faster than those that are given, though it might be."}], "notes_on_the_results": {"doubts": ["The bound molecule comes within 2.3 Å of its periodic image, so its energy includes that contact.", "The bound molecule has a bond far longer than in the gas (Ru–C, by 114%), so it's only loosely called whole. Its binding, and the barriers that count from it, are those of a molecule that has already opened or partly come apart."]}}, "SiO₂": "It isn't given here."}, "inhibitor_on_the_clean_surfaces": {"Ru(0001)": {"cell": "1.57 nm², 100 atoms before the gas, 3×3 k-points and 540 eV", "whole_molecule": {"held_by": "3 bonds between its C and the face's Ru and 2 bonds between its O and the face's Ru", "shortest_distances_Å": {"its C to the face's Ru": 2.15, "its O to the face's Ru": 2.03}, "its_most_stretched_bond": "C–O, by 11%", "bader_charge_of_the_bound_molecule_e": -0.77, "binding_energy_eV": {"r²SCAN+rVV10": -2.46, "rev-vdW-DF2": -1.9, "optB88-vdW": -1.85, "spread": "0.61 eV (25%)"}, "vibrations": "calculated", "desorption": {"log10_prefactor_per_second_at_250_C": 20.3, "log10_rate_constant_per_second": {"r²SCAN+rVV10": [-10.0, -4.2, -0.3], "rev-vdW-DF2": [-3.3, 1.2, 4.3], "optB88-vdW": [-2.8, 1.7, 4.7], "spread": [7.2, 5.9, 5.0]}}}, "fastest_reaction_by_r²SCAN+rVV10_at_250_C": {"equation": "Hthd → C₁₁H₁₉O₂* + H*, by C–H scission", "doubts": ["Some of these results are doubtful; see the notes after them."], "sort": "scission of one of its C–H bonds", "lengths_at_its_top_Å": {"C–H, parting": 1.57}, "bader_charge_of_the_gas's_atoms_at_its_end_e": -1.23, "barrier_eV": {"r²SCAN+rVV10": 0.51, "rev-vdW-DF2": 0.46, "optB88-vdW": 0.55, "spread": "0.09 eV (18%)"}, "top_eV": {"r²SCAN+rVV10": -1.95, "rev-vdW-DF2": -1.43, "optB88-vdW": -1.3, "spread": "0.65 eV (33%)"}, "reaction_energy_eV": {"r²SCAN+rVV10": -2.59, "rev-vdW-DF2": -2.04, "optB88-vdW": -1.93, "spread": "0.66 eV (25%)"}, "vibrations": "calculated", "log10_prefactor_per_second_at_250_C": 13.1, "notes_on_the_results": {"doubts": ["By r²SCAN+rVV10 at 250 °C its H could return within a second, so its rate holds only if that H is carried off.", "Its reaction energy is that of a lower form of the product, to which no way was calculated."]}}, "log10_rate_of_the_fastest_reaction_per_site_per_second": {"r²SCAN+rVV10": [5.3, 5.2, 5.2], "rev-vdW-DF2": [5.3, 5.2, 5.2], "optB88-vdW": [5.3, 5.2, 5.2], "spread": [0.0, 0.0, 0.0]}, "other_reactions": [{"equation": "Hthd → thd* + H*, by O–H scission", "doubts": ["Some of these results are doubtful; see the notes after them."], "r²SCAN+rVV10": {"reaction_energy_eV": -3.04}, "notes_on_the_results": {"doubts": ["Its reaction energy is that of a lower form of the product, to which no way was calculated."]}}]}, "SiO₂": {"cell": "1.45 nm², 101 atoms before the gas, 1×1 k-points and 540 eV", "whole_molecule": {"held_by": "1 hydrogen bond between its O and the face's H", "shortest_distances_Å": {"its O to the face's H": 1.71}, "bader_charge_of_the_bound_molecule_e": 0.04, "binding_energy_eV": {"r²SCAN+rVV10": -1.26, "rev-vdW-DF2": -1.15, "optB88-vdW": -1.53, "HSE06-D3(BJ)": -1.34, "ωB97M-V": -1.33, "spread": "0.38 eV (30%)"}, "vibrations": "calculated", "desorption": {"log10_prefactor_per_second_at_250_C": 18.5, "log10_rate_constant_per_second": {"r²SCAN+rVV10": [4.9, 7.5, 9.3], "rev-vdW-DF2": [6.2, 8.6, 10.2], "optB88-vdW": [1.7, 5.0, 7.1], "HSE06-D3(BJ)": [3.9, 6.7, 8.6], "ωB97M-V": [4.2, 6.9, 8.8], "spread": [4.5, 3.6, 3.1]}}}, "fastest_reaction_by_r²SCAN+rVV10_at_250_C": {"equation": "OH* + Hthd → thd* + H₂O", "sort": "condensation of its O–H with the face's O–H group", "lengths_at_its_top_Å": {"O–H, parting": 1.55, "Si–O, parting": 2.01, "H–O, forming": 1.0, "Si–O, forming": 1.68}, "barrier_eV": {"r²SCAN+rVV10": 1.2, "rev-vdW-DF2": 1.21, "optB88-vdW": 1.22, "HSE06-D3(BJ)": 1.32, "ωB97M-V": 1.28, "spread": "0.12 eV (10%)"}, "top_eV": {"r²SCAN+rVV10": -0.06, "rev-vdW-DF2": 0.06, "optB88-vdW": -0.31, "HSE06-D3(BJ)": -0.03, "ωB97M-V": -0.05, "spread": "0.37 eV"}, "reaction_energy_with_the_by_product_in_the_gas_eV": {"r²SCAN+rVV10": -0.17, "rev-vdW-DF2": -0.11, "optB88-vdW": -0.48, "HSE06-D3(BJ)": -0.32, "ωB97M-V": -0.36, "spread": "0.37 eV (218%)"}, "the_same_with_the_product_settled_to_a_lower_form_which_the_rates_do_not_use_eV": {"r²SCAN+rVV10": -0.32, "rev-vdW-DF2": -0.19, "optB88-vdW": -0.5, "HSE06-D3(BJ)": -0.35, "ωB97M-V": -0.47, "spread": "0.31 eV (97%)"}, "desorption_barrier_of_the_by_product_eV": {"r²SCAN+rVV10": 0.44, "rev-vdW-DF2": 0.34, "optB88-vdW": 0.41, "HSE06-D3(BJ)": 0.35, "ωB97M-V": 0.4, "spread": "0.10 eV (23%)"}, "vibrations": "calculated", "log10_prefactor_per_second_at_250_C": 12.0}, "log10_rate_of_the_fastest_reaction_per_site_per_second": {"r²SCAN+rVV10": [-2.2, -1.6, -1.6], "rev-vdW-DF2": [-3.1, -2.8, -2.5], "optB88-vdW": [-2.2, 0.3, 0.4], "HSE06-D3(BJ)": [-3.4, -2.0, -1.9], "ωB97M-V": [-2.9, -1.8, -1.7], "spread": [1.2, 3.1, 2.9]}, "other_reactions": [{"equation": "Hthd → thd* + H*, by O–H scission, opening one of the face's Si–O bonds", "doubts": ["Some of these results are doubtful; see the notes after them."], "r²SCAN+rVV10": {"reaction_energy_eV": -0.61}, "notes_on_the_results": {"doubts": ["At 250 °C its product mostly falls back.", "Its reaction energy is that of a lower form of the product, to which no way was calculated."]}}]}}, "inhibitor_layers": {"Ru(0001)": {"form": "a layer of C₁₁H₁₉O₂ from Hthd, held by C–Ru and O–Ru bonds (Hthd → C₁₁H₁₉O₂* + ½ H₂)", "molecules_in_the_cell": 3, "molecules_per_nm2": 1.9, "height_Å": 5.8, "bonds_to_the_face": {"O–Ru": {"for_each_molecule": 2.0, "mean_Å": 2.11}, "C–Ru": {"for_each_molecule": 2.0, "mean_Å": 2.19}}, "share_of_the_face_hidden_from_above": 0.95, "widest_opening_from_above_Å": 2.0, "widest_opening_with_one_missing_Å": 4.9, "energy_of_adding_the_first_eV": {"r²SCAN+rVV10": -2.43, "rev-vdW-DF2": -1.93, "optB88-vdW": -1.91, "spread": "0.52 eV (21%)"}, "loss_by_H₂": {"equation": "C₁₁H₁₉O₂* + H₂ → Hthd + H*", "doubts": ["Some of these results are doubtful; see the notes after them."], "top_eV": {"r²SCAN+rVV10": -0.11, "rev-vdW-DF2": 0.04, "optB88-vdW": 0.29, "spread": "0.40 eV (364%)"}, "note": "In r²SCAN+rVV10 its top is crossed far faster than this, and the rate is set by the escape of what leaves.", "reaction_energy_with_the_by_product_adsorbed_eV": {"r²SCAN+rVV10": -0.93, "rev-vdW-DF2": -0.74, "optB88-vdW": -0.55, "spread": "0.38 eV (41%)"}, "reaction_energy_with_the_by_product_in_the_gas_eV": {"r²SCAN+rVV10": 0.88, "rev-vdW-DF2": 0.47, "optB88-vdW": 0.84, "spread": "0.41 eV (47%)"}, "the_same_with_the_product_settled_to_a_lower_form_which_the_rates_do_not_use_eV": {"r²SCAN+rVV10": 0.68, "rev-vdW-DF2": 0.28, "optB88-vdW": 0.65, "spread": "0.40 eV (59%)"}, "vibrations": "calculated", "notes_on_the_results": {"doubts": ["The layer is crowded, in that its weakest molecule gains 1.6 eV less than a lone one in r²SCAN+rVV10. Any one molecule's loss can relieve that, so a fast loss may only thin the layer."]}}}, "SiO₂": {"form": "a layer of C₁₁H₁₉O₂ from Hthd, held by O–Si bonds, in place of some of the face's OH (Hthd + OH* → C₁₁H₁₉O₂* + H₂O)", "doubts": ["Some of these results are doubtful; see the notes after them."], "molecules_in_the_cell": 2, "molecules_per_nm2": 1.4, "height_Å": 4.9, "bonds_to_the_face": {"O–Si": {"for_each_molecule": 1.5, "mean_Å": 1.77}}, "hydrogen_bonds": {"the face's O–H to its O": {"for_each_molecule": 0.5, "mean_Å": 1.92}}, "share_of_the_face_hidden_from_above": 0.73, "widest_opening_from_above_Å": 3.4, "widest_opening_with_one_missing_Å": 6.9, "face's_protons_left_in_the_cell": {"O–H": 4}, "energy_of_adding_the_first_eV": {"r²SCAN+rVV10": -0.32, "rev-vdW-DF2": -0.19, "optB88-vdW": -0.5, "HSE06-D3(BJ)": -0.35, "ωB97M-V": -0.46, "spread": "0.31 eV (97%)"}, "loss_by_heat": {"equation": "C₁₁H₁₉O₂* + H* → Hthd", "doubts": ["Some of these results are doubtful; see the notes after them."], "top_eV": {"r²SCAN+rVV10": 2.49, "rev-vdW-DF2": 2.2, "optB88-vdW": 2.26, "HSE06-D3(BJ)": 2.56, "ωB97M-V": 2.46, "spread": "0.36 eV (14%)"}, "note": "In r²SCAN+rVV10 its top is crossed far faster than this, and the rate is set by the escape of what leaves.", "reaction_energy_with_the_by_product_adsorbed_eV": {"r²SCAN+rVV10": 2.35, "rev-vdW-DF2": 2.04, "optB88-vdW": 2.09, "HSE06-D3(BJ)": 2.39, "ωB97M-V": 2.34, "spread": "0.35 eV (15%)"}, "reaction_energy_with_the_by_product_in_the_gas_eV": {"r²SCAN+rVV10": 3.46, "rev-vdW-DF2": 3.07, "optB88-vdW": 3.61, "HSE06-D3(BJ)": 3.58, "ωB97M-V": 3.58, "spread": "0.54 eV (16%)"}, "vibrations": "calculated", "log10_rate_per_molecule_per_second": {"r²SCAN+rVV10": [-21.0, -13.5, -8.4], "rev-vdW-DF2": [-16.4, -9.7, -5.3], "optB88-vdW": [-22.9, -14.9, -9.6], "HSE06-D3(BJ)": [-22.5, -14.6, -9.4], "ωB97M-V": [-22.5, -14.6, -9.4], "spread": [6.5, 5.2, 4.3]}, "notes_on_the_results": {"doubts": ["The layer is crowded, in that its weakest molecule gains up to 0.5 eV less than a lone one in r²SCAN+rVV10. Any one molecule's loss can relieve that, so a fast loss may only thin the layer."]}}, "loss_by_H₂": {"equation": "C₁₁H₁₉O₂* + H₂ → Hthd + H*", "doubts": ["Some of these results are doubtful; see the notes after them."], "top_eV": {"r²SCAN+rVV10": 1.88, "rev-vdW-DF2": 1.82, "optB88-vdW": 1.87, "HSE06-D3(BJ)": 1.86, "ωB97M-V": 2.05, "spread": "0.23 eV (12%)"}, "reaction_energy_with_the_by_product_in_the_gas_eV": {"r²SCAN+rVV10": 1.49, "rev-vdW-DF2": 1.33, "optB88-vdW": 1.79, "HSE06-D3(BJ)": 1.47, "ωB97M-V": 1.62, "spread": "0.46 eV (31%)"}, "vibrations": "calculated", "notes_on_the_results": {"doubts": ["The layer is crowded, in that its weakest molecule gains up to 0.5 eV less than a lone one in r²SCAN+rVV10. Any one molecule's loss can relieve that, so a fast loss may only thin the layer."]}}, "notes_on_the_results": {"doubts": ["At 200 °C, with the inhibitor at 100 Pa and what it gives off at 0.1 Pa, this layer's free energy is up to 0.2 eV a cell above that of a layer of 1 molecule, by r²SCAN+rVV10 and a lone molecule's thermal terms. So it would fill only with more of the inhibitor, or less of that gas."]}}}, "precursor_on_a_full_layer": {"Ru(0001)": {"cell": "1.57 nm², with 196 atoms in the slab and its layer, 2×2 k-points and a cutoff of 540 eV", "not_searched": ["The clean face's reaction Ru(EtCp)₂ → Ru(EtCp)* + EtCp* wasn't searched here."], "whole_molecule": {"held_by": "no bond or hydrogen bond, going by distances", "shortest_distances_Å": {"its H to an inhibitor's H": 2.22}, "height_of_its_Ru_above_the_undisturbed_layer's_highest_heavy_atom_Å": 3.1, "bader_charge_of_the_bound_molecule_e": 0.0, "binding_energy_eV": {"r²SCAN+rVV10": -0.65, "rev-vdW-DF2": -0.56, "optB88-vdW": -0.81, "spread": "0.25 eV (38%)"}, "vibrations": "estimated", "desorption": {"log10_rate_constant_per_second": {"r²SCAN+rVV10": [11.8, "at once", "at once"], "rev-vdW-DF2": ["at once", "at once", "at once"], "optB88-vdW": [9.9, 11.5, 12.6]}}}, "fastest_reaction_by_r²SCAN+rVV10_at_250_C": {"equation": "Ru(EtCp)₂ → C₁₄H₁₇Ru* + H*, by C–H scission", "doubts": ["Some of these results are doubtful; see the notes after them."], "sort": "scission of one of its C–H bonds", "lengths_at_its_top_Å": {"C–H, parting": 1.73}, "barrier_eV": {"r²SCAN+rVV10": 1.64, "rev-vdW-DF2": 1.89, "optB88-vdW": 1.88, "spread": "0.25 eV (15%)"}, "reaction_energy_eV": {"r²SCAN+rVV10": 0.88, "rev-vdW-DF2": 1.26, "optB88-vdW": 0.99, "spread": "0.38 eV (43%)"}, "vibrations": "estimated", "log10_prefactor_per_second_at_250_C": 12.1, "notes_on_the_results": {"doubts": ["By r²SCAN+rVV10 at 250 °C its H could return within a second, so its rate holds only if that H is carried off.", "Its saddle wasn't followed down to the reactants and the products."]}}, "log10_rate_of_the_fastest_reaction_per_site_per_second": {"r²SCAN+rVV10": [-12.7, -10.7, -9.4], "rev-vdW-DF2": [-16.8, -14.1, -12.2], "optB88-vdW": [-13.7, -11.5, -10.0], "spread": [4.1, 3.4, 2.8]}}, "SiO₂": {"note": "These take the layer as given, though r²SCAN+rVV10 doesn't show it to stay at 150 °C.", "cell": "1.45 nm², with 161 atoms in the slab and its layer, 1×1 k-points and a cutoff of 540 eV", "whole_molecule": {"held_by": "no bond or hydrogen bond, going by distances", "shortest_distances_Å": {"its H to an inhibitor's H": 2.05}, "height_of_its_Ru_above_the_undisturbed_layer's_highest_heavy_atom_Å": -0.6, "bader_charge_of_the_bound_molecule_e": 0.01, "binding_energy_eV": {"r²SCAN+rVV10": -0.85, "rev-vdW-DF2": -0.75, "optB88-vdW": -1.19, "HSE06-D3(BJ)": -0.9, "spread": "0.44 eV (52%)"}, "vibrations": "estimated", "desorption": {"log10_prefactor_per_second_at_250_C": 18.2, "log10_rate_constant_per_second": {"r²SCAN+rVV10": [9.4, 11.1, 12.2], "rev-vdW-DF2": [10.6, 12.1, 13.0], "optB88-vdW": [5.3, 7.8, 9.5], "HSE06-D3(BJ)": [8.8, 10.6, 11.8], "spread": [5.3, 4.3, 3.5]}}}, "fastest_reaction_by_r²SCAN+rVV10_at_250_C": {"equation": "O–H* + Ru(EtCp)₂ → O–Ru(EtCp)* + EtCpH", "sort": "exchange of its EtCp with the face's O–H", "lengths_at_its_top_Å": {"O–H, parting": 1.63, "H–C, forming": 1.17, "Ru–O, forming": 2.82}, "barrier_eV": {"r²SCAN+rVV10": 3.19, "rev-vdW-DF2": 3.12, "optB88-vdW": 3.06, "HSE06-D3(BJ)": 3.45, "spread": "0.39 eV (12%)"}, "reaction_energy_with_the_by_product_in_the_gas_eV": {"r²SCAN+rVV10": 3.04, "rev-vdW-DF2": 3.02, "optB88-vdW": 2.66, "HSE06-D3(BJ)": 3.26, "spread": "0.60 eV (20%)"}, "desorption_barrier_of_the_by_product_eV": {"r²SCAN+rVV10": 1.42, "rev-vdW-DF2": 1.28, "optB88-vdW": 1.46, "HSE06-D3(BJ)": 1.33, "spread": "0.18 eV (13%)"}, "vibrations": "estimated", "log10_prefactor_per_second_at_250_C": 12.0, "notes_on_the_results": {"doubts": ["The search met a form of the layer that lies 0.32 eV below the one that it was given, and its energies count from that."]}}, "log10_rate_of_the_fastest_reaction_per_site_per_second": {"r²SCAN+rVV10": [-32.7, -26.0, -21.8], "rev-vdW-DF2": [-32.4, -26.0, -22.0], "optB88-vdW": [-28.2, -22.2, -18.3], "HSE06-D3(BJ)": [-35.2, -28.0, -23.6], "spread": [7.0, 5.8, 5.3]}, "notes_on_the_results": {"doubts": ["The search met a form of the layer that lies 0.32 eV below the one that it was given, and its energies count from that."]}}}, "precursor_on_a_layer_with_one_molecule_missing": {"Ru(0001)": {"cell": "1.57 nm², with 164 atoms in the slab and its layer, 2×2 k-points and a cutoff of 540 eV", "doubts": ["Some of these results are doubtful; see the notes after them."], "not_searched": ["No further reaction was searched, since in the learned potential the precursor reacts freely with the face itself."], "whole_molecule": {"held_by": "bonding of its Ru to the face's Ru, bonding of its H to the face's Ru and bonding of its C to the face's Ru", "shortest_distances_Å": {"its Ru to the face's Ru": 2.5}, "height_of_its_Ru_above_the_undisturbed_layer's_highest_heavy_atom_Å": -2.8, "bader_charge_of_the_bound_molecule_e": -0.18, "binding_energy_eV": {"r²SCAN+rVV10": -1.09, "rev-vdW-DF2": -0.8, "optB88-vdW": -1.1, "spread": "0.30 eV (28%)"}, "vibrations": "estimated", "desorption": {"log10_prefactor_per_second_at_250_C": 18.3, "log10_rate_constant_per_second": {"r²SCAN+rVV10": [5.1, 7.6, 9.3], "rev-vdW-DF2": [8.5, 10.4, 11.6], "optB88-vdW": [4.9, 7.5, 9.2], "spread": [3.6, 2.9, 2.4]}}}, "fastest_reaction_by_r²SCAN+rVV10_at_250_C": {"equation": "Ru(EtCp)₂ → C₁₄H₁₇Ru* + H*, by C–H scission", "doubts": ["Some of these results are doubtful; see the notes after them."], "sort": "scission of one of its C–H bonds", "lengths_at_its_top_Å": {"C–H, parting": 1.46}, "reaction_energy_eV": {"rev-vdW-DF2": -0.9, "optB88-vdW": -1.04}, "vibrations": "estimated", "log10_prefactor_per_second_at_250_C": 12.8, "notes_on_the_results": {"doubts": ["By r²SCAN+rVV10 at 250 °C its H could return within a second, so its rate holds only if that H is carried off.", "The search took the layer to a lower form. Relaxed alone in r²SCAN+rVV10, it lies 0.16 eV lower for the reaction's top and 0.16 eV lower for the products on the surface, and those energies count from it. No barrier to the layer's change was calculated."]}}, "notes_on_the_results": {"doubts": ["The search took the layer to a lower form. Relaxed alone in r²SCAN+rVV10, it lies 0.16 eV lower for the bound precursor, and that energy counts from it. No barrier to the layer's change was calculated."]}}, "SiO₂": {"note": "These take the layer as given, though r²SCAN+rVV10 doesn't show it to stay at 150 °C.", "cell": "1.45 nm², with 131 atoms in the slab and its layer, 1×1 k-points and a cutoff of 540 eV", "whole_molecule": {"held_by": "no bond or hydrogen bond, going by distances", "shortest_distances_Å": {"its H to the face's O": 2.39}, "height_of_its_Ru_above_the_undisturbed_layer's_highest_heavy_atom_Å": -0.6, "bader_charge_of_the_bound_molecule_e": 0.01, "binding_energy_eV": {"r²SCAN+rVV10": -0.99, "rev-vdW-DF2": -0.93, "optB88-vdW": -1.37, "HSE06-D3(BJ)": -1.08, "ωB97M-V": -1.11, "spread": "0.44 eV (44%)"}, "vibrations": "estimated", "desorption": {"log10_prefactor_per_second_at_250_C": 18.2, "log10_rate_constant_per_second": {"r²SCAN+rVV10": [7.7, 9.8, 11.1], "rev-vdW-DF2": [8.5, 10.4, 11.6], "optB88-vdW": [3.3, 6.2, 8.1], "HSE06-D3(BJ)": [6.7, 8.9, 10.4], "ωB97M-V": [6.4, 8.7, 10.2], "spread": [5.2, 4.2, 3.5]}}}, "fastest_reaction_by_r²SCAN+rVV10_at_250_C": {"equation": "O–H* + Ru(EtCp)₂ → O–Ru(EtCp)* + EtCpH", "sort": "exchange of its EtCp with the face's O–H", "lengths_at_its_top_Å": {"O–H, parting": 1.21, "H–C, forming": 1.39, "Ru–O, forming": 2.22}, "reaction_energy_with_the_by_product_in_the_gas_eV": {"r²SCAN+rVV10": 1.82, "rev-vdW-DF2": 1.83, "optB88-vdW": 1.4, "HSE06-D3(BJ)": 1.82, "ωB97M-V": 1.78, "spread": "0.43 eV (24%)"}, "desorption_barrier_of_the_by_product_eV": {"r²SCAN+rVV10": 2.07, "rev-vdW-DF2": 2.01, "optB88-vdW": 2.15, "HSE06-D3(BJ)": 1.89, "ωB97M-V": 1.9, "spread": "0.26 eV (13%)"}, "vibrations": "calculated and estimated", "log10_prefactor_per_second_at_250_C": 13.2}}}, "comparison": {"about": "These are calculated steps on ideal slabs, and no forecast of whether or where a film grows, even where the methods agree. A rule that we built on such steps called 22 of 50 published cases of selective deposition rightly (44%), where always saying “no selectivity” gets 25. What follows comes from the same states as the rates above. The precursor's uptake is how often an empty site gains it for at least a second. Where the bound molecule stays that long, every collision is assumed to count, less any that a calculated saddle before that state turns back. Otherwise it's the collisions times the chance of its likeliest reaction that leaves its central atom there. It has a range where a product can fall back or carry that atom off, or where the whole molecule, if it ignored its neighbours, would fill most sites but leaves within a second, as the further step that uses that state up takes a second or no time. Where r²SCAN+rVV10 has a by-product leave within that second, its calculated exit is the further step, and gives no range. By our own criterion the inhibitor stays where a lone molecule takes the layer's form within 100 s at 100 Pa, and then can't return to the gas within a second. A form that loses an H to a metal, or an acidic one to a bare metallic nitride's N or a metal's adsorbed O (whose hop to the metal is assumed), stays instead unless it's over 0.2 eV uphill in free energy, with that H adsorbed or gone as H₂ at 0.1 Pa, and always where we lack the H's energy. The layer is then taken to be complete, unless heat removes one of its molecules, or takes one over the top of a scission on a metal (other than a β hydrogen's), within a second, which may only thin it, and the precursor then has no rate. Nor has it where a form that wouldn't last crosses such a top, or loses one of two fragments other than H, sooner than it returns to the gas. Otherwise, where no form stays the surface is taken to be clean, though a few molecules may still break there, and where only another form does, whose layer wasn't calculated, the precursor has no rate. A layer is full by our own cut-off on what a further molecule gains, and a missing molecule's site is as it was before the inhibitor came. Further bonds, cross-links and reactions of a molecule's leftover ligands are left out, and only a few sorts of loss were searched. A form that has given off a by-product is assumed not to return, though on a hydroxylated oxide it might, by taking a neighbouring OH's proton.", "the_inhibitor's_fate": {"Ru(0001)": {"note": "These leave out its decomposition, which has no calculated rate.", "r²SCAN+rVV10": ["stays unless it decomposes", "stays but may not fill its layer", "stays but may not fill its layer"], "rev-vdW-DF2": ["stays but may not fill its layer", "stays but may not fill its layer", "stays but may not fill its layer"], "optB88-vdW": ["stays unless it decomposes", "stays but may not fill its layer", "stays but may not fill its layer"]}, "SiO₂": {"r²SCAN+rVV10": ["reacts too slowly to stay", "stays but may not fill its layer", "stays but may not fill its layer"], "rev-vdW-DF2": ["reacts too slowly to stay", "reacts too slowly to stay", "reacts too slowly to stay"], "optB88-vdW": ["reacts too slowly to stay", "stays", "stays"], "HSE06-D3(BJ)": ["reacts too slowly to stay", "stays", "stays but may not fill its layer"], "ωB97M-V": ["reacts too slowly to stay", "stays", "stays"]}}}}